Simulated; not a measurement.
{"formula": "PbNi(SeO3)2", "space_group": "Cmc2_1", "property": "effective masses", "method": {"name": "r²SCAN+U without spin–orbit coupling or phonons, as the bare bands' conductivity masses, averaged over each edge's carriers at 300 K", "program": "The DFT code and BoltzTraP2 26.3.1"}, "notes": ["A carrier's mass is the harmonic mean over directions.", "The distance to the next band is the least at one k-point, among the states within 0.1 eV of the edge.", "The masses are averaged over magnetic domains.", "Spin–orbit coupling on its heavy atoms can change the masses markedly.", "The moments are held in their order, which a real crystal may have lost at 300 K. Another order, even of nearly the same energy, can halve or double a heavy mass.", "These masses can depend strongly on the U, and with the same U two codes differed by a quarter in one of our tests. Real carriers in such a crystal may hop as small polarons, which are left out.", "The remaining notes are on the crystal's structure and ground state.", "A real form can lie above another if it is made at high pressure or temperature. DFT can also misrank two forms, as r²SCAN puts rutile above anatase, and hcp Co above bcc.", "In our tests on oxides of divalent Mn or Ni, the gap in r²SCAN with a U was mostly too narrow, by up to 1.8 eV.", "With spin–orbit coupling a gap in r²SCAN+U is usually too narrow, so it needn't be nearer the real one than the gap without.", "r²SCAN+U can choose the wrong magnetic order, or give one to a crystal that really has none."], "caution": "Some of these results are doubtful; see the notes after them.", "structure": {"cell": {"a": 5.479, "b": 9.211, "c": 11.519}, "sites": [["Pb", "4a", 0, 0.1727, 0], ["Ni", "4a", 0, 0.1665, 0.3164], ["Se", "4a", 0, 0.1693, 0.6607], ["Se", "4a", 0, 0.4864, 0.853], ["O", "4a", 0, 0.0633, 0.7814], ["O", "4a", 0, 0.35, 0.4208], ["O", "8b", 0.2286, 0.3962, 0.9266], ["O", "8b", 0.2477, 0.2791, 0.6849]], "relaxed_in": "r²SCAN+U (U = 2.4 eV on Ni)", "starting_structure": "a measured one from the Crystallography Open Database"}, "values": {"electron_mass_mₑ": 4.9, "electron_masses_by_direction_mₑ": {"along b": 4.5, "along a": 4.8, "along c": 5.5}, "electron_density_of_states_mass_mₑ": 6.6, "effective_density_of_conduction_states_at_300_K_per_cm3": 4.3e+20, "distance_to_the_next_conduction_band_of_its_spin_eV": 0.0, "hole_mass_mₑ": 11, "hole_masses_by_direction_mₑ": {"along c": 6.0, "along a": 12, "along b": 49}, "hole_density_of_states_mass_mₑ": 12, "effective_density_of_valence_states_at_300_K_per_cm3": 1e+21, "distance_to_the_next_valence_band_of_its_spin_eV": 0.0}, "ground_state": {"method": "r²SCAN+U", "program": "dft", "energy_above_hull_meV_per_atom": 6, "magnetic_order": "antiferromagnetic"}, "notes_on_the_results": {"notes": ["The magnetic cell is twice as large as the crystal's primitive cell. That folds the bands, so the next band can be the same one, brought from another wavevector.", "The remaining notes are on the crystal's structure and ground state.", "The crystal lies 6 meV per atom above another structure of this formula, a measured one (COD 4342415) in space group Pnma.", "The ground state's band edges weren't searched for again with spin–orbit coupling, so its gap with that may be too wide."], "on_the_method": {"known_error": "We have no test on magnets or on bands as narrow as its electrons' and holes', whose masses depend strongly on the functional and the U, and whose real carriers often hop as small polarons."}}, "run_times": {"this_property": ["r²SCAN+U single point with band energies, 8 runs (40 atoms, 72 k-points, spin-polarised): from 52 s (bands at 1 k-point) to 5.0 min (bands at 218 k-points) on 16 vCPUs (AMD EPYC), summing to 30 min.", "BoltzTraP2, band interpolation and Boltzmann transport (40 atoms, 24 bands, 443 irreducible k-points): 8 s on 4 vCPUs (AMD EPYC).", "Together these used 7.9 vCPU-hours."]}}